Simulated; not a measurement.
{"formula": "SmTe3", "space_group": "Cmcm", "property": "band gap", "method": {"name": "HSE06, without phonons or spin–orbit coupling", "program": "our DFT code", "known_error": "In our tests HSE06 closed several narrow gaps, of up to 0.3 eV, and an optical one of 0.75 eV. A zero can also be false where the real crystal has a lower symmetry."}, "notes": ["The calculation keeps the crystal's symmetry, so it could miss a gap that needs orbitals or charges to order, or atoms to pair.", "The remaining notes are on the crystal's structure and ground state.", "Sm is calculated as trivalent, with its 4f electrons held in the core, so their moment and levels are left out. Its PAW file is pslibrary's, regenerated with an added f projector that was set by agreement with VASP.", "The ground state's values with spin–orbit coupling are our DFT code's without it, plus the changes that VASP finds in r²SCAN, since our DFT code can't add it with our PAW files that hold 4f electrons in the core."], "values": {"band_gap_eV": 0.0}, "structure": {"cell": {"a": 4.308, "b": 26.011, "c": 4.38}, "sites": [["Sm", "4c", 0, 0.1694, 0.25], ["Te", "4c", 0, 0.2945, 0.25], ["Te", "4c", 0, 0.5719, 0.25], ["Te", "4c", 0, 0.9278, 0.25]], "relaxed_in": "r²SCAN+rVV10", "starting_structure": "a measured one from the Crystallography Open Database"}, "ground_state": {"method": "r²SCAN+rVV10", "program": "our DFT code", "energy_above_hull_meV_per_atom": 0, "band_gap_eV": 0.0, "band_gap_with_spin_orbit_eV": 0.0, "magnetic_order_without_4f_moments": "none"}, "run_times": {"this_property": ["Our DFT code, HSE06 single point with band energies (8 atoms, 100 k-points, bands at 9 k-points): 4.2 min on 16 vCPUs (AMD EPYC)."]}}